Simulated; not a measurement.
{"formula": "Ga4AlSb5", "space_group": "R3m", "property": "vacancy", "of": {"defect": "Al vacancy", "charge": 0}, "method": {"name": "r²SCAN+rVV10 supercell, relaxed in a fixed cell", "program": "dft", "known_error": "In 25 pure metals the vacancy's energy was 0.3 eV from the measured one on average and up to 1.1 eV off, and five vacancies other than O's in compounds with a gap were 0.2 to 1.1 eV too low; no alloy or metallic compound was checked, and of magnetic compounds only two oxides, whose O vacancies were 0.3 and 0.9 eV too high."}, "notes": ["It is in a supercell of 70 atoms that repeats every 11.4 Å.", "In the compound the chemical potential of Al is at most its element's, and wherever it is lower, the vacancy costs less by as much.", "This functional tends to spread holes that may really be localised, with a distortion and a deep level, and no starting structure was made to localise a single one.", "Only the neutral defect was calculated, though in a crystal with a gap a charged one may cost less.", "The values leave out spin–orbit coupling.", "The remaining notes are on the crystal's structure and ground state.", "Without spin–orbit coupling, a narrow gap in r²SCAN+rVV10 of a compound of Sb, Te, Hg or Tl can be too wide as well as too narrow.", "With spin–orbit coupling a gap in r²SCAN+rVV10 is usually too narrow, so it needn't be nearer the real one than the gap without."], "caution": "Some of these results are doubtful; see the notes after them.", "values": {"formation_energy_with_its_atom_put_in_its_element_eV": 2.47, "the_same_with_no_atom_moved_eV": 3.13, "element_as": "fcc Al (space group Fm-3m)", "change_of_net_moment_muB": null}, "structure": {"cell": {"a": 4.325, "c": 52.961}, "sites": [["Ga", "3a", 0, 0, 0], ["Ga", "3a", 0, 0, 0.2004], ["Ga", "3a", 0, 0, 0.3998], ["Ga", "3a", 0, 0, 0.6002], ["Al", "3a", 0, 0, 0.8], ["Sb", "3a", 0, 0, 0.0499], ["Sb", "3a", 0, 0, 0.2503], ["Sb", "3a", 0, 0, 0.4498], ["Sb", "3a", 0, 0, 0.6501], ["Sb", "3a", 0, 0, 0.8504]], "relaxed_in": "r²SCAN+rVV10", "starting_structure": "a guess, made by putting other elements into another crystal's structure, and relaxing or resizing it with learned potentials"}, "ground_state": {"method": "r²SCAN+rVV10", "program": "dft", "energy_above_hull_meV_per_atom": 1, "magnetic_order": "none"}, "notes_on_the_results": {"notes": ["Relaxing moves the nearest atoms: 4 Sb by 0.33 Å inwards on average.", "It has no moment in this cell, where both spins share an odd number of electrons equally, though a lone vacancy would have at least one unpaired. The crystal's gap in r²SCAN+rVV10 is 0.61 eV, and the vacancy leaves 3.0 holes in the valence band or near it. Electrons or holes crowd the band of so small a cell, and an estimate of that, 0.18 eV, has been taken off the energy. Even so, the vacancy's energy can lie 0.5 eV from a lone one's.", "A learned potential (PET-OMat) gave DFT its first guess, and found no other low minimum by pushing the atoms around this vacancy. From the undistorted crystal, DFT reached the same energy. Four further starting structures for DFT had a new bond between two of the vacancy's anions, or one anion moved into the empty site. Those gave no clearly lower form. Also relaxed: the same site from a starting structure with an anion in the empty site, 0.96 eV higher (its largest move is Sb's 2.26 Å and its shortest new contact is Ga–Ga at 2.85 Å)."]}, "run_times": {"this_property": ["The learned potential PET-OMat, relaxations of a supercell with a vacancy (69 atoms, 1 defect position): 42 s on 16 vCPUs (Intel Xeon).", "r²SCAN+rVV10 relaxation in a fixed cell, 7 runs (8 k-points): from 51 s (70 atoms, 4 steps) to 3.0 min (69 atoms, 15 steps) on 16 vCPUs (AMD EPYC), summing to 12 min.", "r²SCAN+rVV10 single point, 15 runs: from 14 s (10 atoms, 168 k-points) to 2.1 min (69 atoms, 24 k-points) on 16 vCPUs (AMD EPYC), summing to 22 min.", "r²SCAN+rVV10 single point (10 atoms, 56 k-points): 13 s on 4 vCPUs (AMD EPYC).", "Together these used 9.3 vCPU-hours.", "Its runs, timed or not, include those on the perfect crystal, but not any shared ones behind its element's energy."]}}